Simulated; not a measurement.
{"material": "amorphous Ta₀.₅Y₀.₅O₁.₂₂N₀.₅₂ on GaN", "family": "amorphous insulators on GaN and silicon carbide", "design": {"channel": "GaN", "host": "Ta", "guest": "Y", "share": 0.5, "nitrogen": 0.3}, "what": "one cell of amorphous Ta₀.₅Y₀.₅O₁.₂₂N₀.₅₂", "formula": "Ta19Y19N20O46", "method": "Quenched from the melt with the learned potential PET-MAD, which also gave the vibrations, and relaxed with its cell in r²SCAN (our DFT code). The gap with vibrations is from one snapshot, so its difference from the gap at rest is noisy. A gap is at Γ. It passes over one filled level for every 20 anions, and up to as many empty ones that are spread over fewer than ten atoms. The optical permittivity is from r²SCAN in VASP.", "check_against_measurements": {"summary": "Barriers for holes were compared with 18 photoemission values from three groups, mostly of simple oxides on GaN. A change of insulator within one group's values was 0.63 eV off, against 1.03 eV for predicting no change, but among the metal oxides alone it was hardly better than predicting no change. Barriers for electrons failed the same check (1.6 eV off, no better than no change), and oxynitrides, the interface's own dipole and the other properties are unchecked.", "properties": {"barrier for holes": {"bar": "missed, with an error in a change of 0.63 eV, where 0.5 was allowed and predicting no change gives 1.03", "least_change_taken_as_resolved": "0.65 eV"}}, "failed": {"barrier for electrons": "an error in a change of 1.63 eV, against a bar of 0.50 and 1.60 for predicting no change"}}, "known_limit": "Against 12 measured cases on GaN and SiC, ten of this method's conduction edges were within about 0.8 eV, as often high as low. MgO's was about 3 eV too low, and that of an oxide of Al and Ti 1.5 eV too high. So a change in the barrier for electrons between insulators was no better than predicting none.", "caveats": ["By our own rule, a cell is partly crystallised if its cations' strongest Bragg peak is over half a perfect crystal's. Glassy ones have 0.15 to 0.4 of it, and some lie between.", "The hybrid's gaps of these glasses can miss those of real films by about 2 eV either way. Silica's is 9.9 eV against a measured 8.9 (Afanas'ev and Stesmans, 2000), and MgO's barriers on GaN are 2.3 eV for holes and 0.1 for electrons, against a measured 1.2 and 2.8 (Supardan and colleagues, 2019)."], "quench_ps": 13.8, "partly_crystallised": false, "density_g_cm3": 6.607, "optical_permittivity_zz": 4.46, "gap_ev": {"r2scan": 3.242, "hse06": 4.062, "dielectric_dependent_pbe0": 4.609, "dielectric_dependent_pbe0_with_vibrations": 4.559}, "cations": {"Ta": {"anions_around": 5.316, "median_bond_angstrom": 1.975}, "Y": {"anions_around": 6.474, "median_bond_angstrom": 2.341}}, "largest_force_left_ev_angstrom": 0.08, "structure_from_learned_potential": {"lattice_angstrom": [[11.64, 0.0, 0.0], [0.0, 11.64, 0.0], [0.0, 0.0, 11.64]], "sites_fractional": [["Ta", 0.948, 0.1807, 0.2492], ["O", 0.2145, 0.6567, 0.8863], ["O", 0.1985, 0.2386, 0.3545], ["Ta", 0.8425, 0.2579, 0.6502], ["Y", 0.4257, 0.8267, 0.6452], ["N", 0.2298, 0.7673, 0.6543], ["N", 0.5248, 0.415, 0.6424], ["Y", 0.3967, 0.054, 0.8991], ["N", 0.3989, 0.225, 0.5015], ["O", 0.9682, 0.9054, 0.5289], ["O", 0.4736, 0.4594, 0.425], ["O", 0.4756, 0.3653, 0.877], ["O", 0.5878, 0.1406, 0.3648], ["N", 0.7611, 0.2517, 0.7936], ["Y", 0.5977, 0.8237, 0.9263], ["Ta", 0.9402, 0.6075, 0.1922], ["Y", 0.2095, 0.8561, 0.8588], ["O", 0.3451, 0.5395, 0.0386], ["Ta", 0.0889, 0.4189, 0.6496], ["Y", 0.4386, 0.3693, 0.0577], ["O", 0.6039, 0.0121, 0.9188], ["Ta", 0.8855, 0.3369, 0.8935], ["Y", 0.6587, 0.0795, 0.7522], ["O", 0.7404, 0.9502, 0.6126], ["N", 0.0817, 0.9474, 0.7165], ["O", 0.3728, 0.0567, 0.2955], ["O", 0.986, 0.6453, 0.0221], ["Y", 0.6163, 0.4657, 0.809], ["N", 0.5109, 0.9638, 0.5136], ["O", 0.0238, 0.4251, 0.4965], ["O", 0.0543, 0.1439, 0.1308], ["O", 0.7344, 0.7182, 0.4919], ["Ta", 0.1611, 0.2991, 0.8999], ["Ta", 0.5117, 0.1241, 0.2043], ["N", 0.8109, 0.5242, 0.1331], ["Y", 0.9048, 0.6303, 0.8305], ["N", 0.9217, 0.3422, 0.2874], ["N", 0.4025, 0.6134, 0.7427], ["Y", 0.242, 0.1661, 0.1753], ["Ta", 0.3333, 0.3408, 0.3719], ["O", 0.1783, 0.2796, 0.6326], ["Ta", 0.7274, 0.7598, 0.65], ["Ta", 0.4255, 0.5356, 0.5879], ["Y", 0.6036, 0.6077, 0.3798], ["Y", 0.5936, 0.3168, 0.486], ["O", 0.9952, 0.0999, 0.3731], ["Ta", 0.4056, 0.6408, 0.9184], ["N", 0.9557, 0.3575, 0.7259], ["N", 0.5696, 0.6151, 0.9392], ["Y", 0.024, 0.0376, 0.9556], ["Y", 0.1272, 0.5755, 0.406], ["Ta", 0.6626, 0.0234, 0.4726], ["Y", 0.1549, 0.5384, 0.0324], ["N", 0.9179, 0.5923, 0.3672], ["O", 0.6181, 0.6806, 0.2111], ["O", 0.2063, 0.422, 0.8034], ["O", 0.0182, 0.8436, 0.9309], ["N", 0.4074, 0.7987, 0.9443], ["N", 0.7657, 0.7396, 0.99], ["O", 0.2639, 0.4796, 0.3371], ["O", 0.2068, 0.0058, 0.9693], ["O", 0.0975, 0.5623, 0.2086], ["N", 0.0557, 0.5781, 0.7085], ["O", 0.7315, 0.6168, 0.7205], ["N", 0.9196, 0.7719, 0.2067], ["O", 0.8006, 0.4757, 0.8902], ["O", 0.0268, 0.4179, 0.951], ["Y", 0.1135, 0.1543, 0.5107], ["N", 0.2556, 0.5104, 0.5835], ["O", 0.3995, 0.1292, 0.0781], ["Y", 0.3836, 0.2849, 0.7155], ["O", 0.8505, 0.0205, 0.8234], ["O", 0.7051, 0.4405, 0.3571], ["O", 0.3505, 0.9385, 0.7634], ["O", 0.7905, 0.374, 0.5422], ["O", 0.6023, 0.2284, 0.114], ["O", 0.7492, 0.935, 0.3784], ["O", 0.1041, 0.7589, 0.4446], ["O", 0.5951, 0.4601, 0.1122], ["O", 0.8769, 0.9723, 0.0635], ["O", 0.5959, 0.0014, 0.1568], ["O", 0.0249, 0.2098, 0.8844], ["Ta", 0.2192, 0.6184, 0.7191], ["Ta", 0.9247, 0.9784, 0.683], ["O", 0.7967, 0.1487, 0.2204], ["N", 0.403, 0.2875, 0.2396], ["O", 0.5982, 0.8195, 0.7342], ["N", 0.2401, 0.995, 0.5102], ["Ta", 0.3863, 0.0645, 0.4588], ["O", 0.6944, 0.1657, 0.5688], ["Ta", 0.9028, 0.811, 0.0447], ["Ta", 0.1349, 0.8735, 0.5647], ["Y", 0.7368, 0.3503, 0.1763], ["Ta", 0.8717, 0.4395, 0.4066], ["N", 0.9393, 0.1313, 0.6131], ["O", 0.224, 0.3276, 0.0471], ["O", 0.8304, 0.2601, 0.0261], ["O", 0.2758, 0.1999, 0.8517], ["Ta", 0.6736, 0.6053, 0.0812], ["O", 0.87, 0.7936, 0.716], ["O", 0.493, 0.6731, 0.5216], ["Y", 0.7284, 0.0875, 0.0456], ["Y", 0.8904, 0.8006, 0.3959], ["O", 0.4877, 0.1417, 0.7521]]}, "structure_after_r2scan": {"lattice_angstrom": [[11.43, -0.191, -0.067], [-0.191, 11.537, -0.552], [-0.067, -0.552, 11.74]], "sites_fractional": [["Ta", 0.9442, 0.2159, 0.2552], ["O", 0.2489, 0.7013, 0.9207], ["O", 0.2273, 0.1655, 0.3616], ["Ta", 0.8497, 0.2618, 0.6422], ["Y", 0.4204, 0.9097, 0.669], ["N", 0.2525, 0.7948, 0.6759], ["N", 0.5158, 0.4029, 0.654], ["Y", 0.4333, 0.1255, 0.898], ["N", 0.4139, 0.2158, 0.4936], ["O", 0.9881, 0.8919, 0.4985], ["O", 0.4501, 0.4486, 0.4384], ["O", 0.4778, 0.3091, 0.877], ["O", 0.5931, 0.1423, 0.3415], ["N", 0.7652, 0.2564, 0.7822], ["Y", 0.5937, 0.8746, 0.9332], ["Ta", 0.9318, 0.6257, 0.1937], ["Y", 0.3142, 0.8784, 0.003], ["O", 0.3214, 0.5228, 0.0354], ["Ta", 0.1086, 0.436, 0.6556], ["Y", 0.4401, 0.3798, 0.0717], ["O", 0.6171, 0.0608, 0.8974], ["Ta", 0.8979, 0.3464, 0.8879], ["Y", 0.67, 0.0702, 0.7232], ["O", 0.7416, 0.9407, 0.5611], ["N", 0.0673, 0.9444, 0.7065], ["O", 0.3874, 0.0226, 0.2696], ["O", 0.9671, 0.656, 0.0233], ["Y", 0.6248, 0.4247, 0.8177], ["N", 0.5017, 0.9648, 0.4861], ["O", 0.0167, 0.476, 0.5217], ["O", 0.0546, 0.194, 0.1449], ["O", 0.7194, 0.6925, 0.4759], ["Ta", 0.1667, 0.2735, 0.8933], ["Ta", 0.5163, 0.113, 0.1872], ["N", 0.7859, 0.5494, 0.1361], ["Y", 0.8983, 0.6528, 0.8105], ["N", 0.9215, 0.379, 0.3016], ["N", 0.4152, 0.6154, 0.7763], ["Y", 0.232, 0.1329, 0.1595], ["Ta", 0.3331, 0.3127, 0.3731], ["O", 0.1841, 0.2928, 0.5873], ["Ta", 0.6878, 0.7353, 0.6341], ["Ta", 0.4343, 0.538, 0.619], ["Y", 0.5732, 0.593, 0.3652], ["Y", 0.5977, 0.3195, 0.4879], ["O", 0.9757, 0.1321, 0.3746], ["Ta", 0.4225, 0.6182, 0.9472], ["N", 0.9773, 0.3514, 0.7219], ["N", 0.5612, 0.5326, 0.9749], ["Y", 0.0266, 0.9989, 0.9005], ["Y", 0.1246, 0.5684, 0.3836], ["Ta", 0.6526, 0.0254, 0.446], ["Y", 0.1359, 0.5695, 0.007], ["N", 0.9204, 0.618, 0.3646], ["O", 0.6147, 0.7124, 0.2401], ["O", 0.2214, 0.3867, 0.7971], ["O", 0.9658, 0.8155, 0.9005], ["N", 0.4729, 0.7592, 0.0265], ["N", 0.7333, 0.7521, 0.9998], ["O", 0.2163, 0.4131, 0.3451], ["O", 0.1653, 0.986, 0.0304], ["O", 0.0951, 0.5807, 0.1934], ["N", 0.0834, 0.5845, 0.7616], ["O", 0.7011, 0.6125, 0.7222], ["N", 0.9091, 0.789, 0.2066], ["O", 0.8244, 0.4855, 0.8737], ["O", 0.0507, 0.4036, 0.9558], ["Y", 0.1014, 0.1313, 0.5113], ["N", 0.2623, 0.5307, 0.6116], ["O", 0.3951, 0.0631, 0.0672], ["Y", 0.3649, 0.2631, 0.6859], ["O", 0.8389, 0.0016, 0.7946], ["O", 0.6995, 0.4497, 0.3737], ["O", 0.4103, 0.9259, 0.8609], ["O", 0.7945, 0.3809, 0.5485], ["O", 0.5854, 0.2352, 0.099], ["O", 0.7288, 0.9422, 0.333], ["O", 0.1693, 0.74, 0.4532], ["O", 0.5616, 0.4864, 0.1916], ["O", 0.8805, 0.9829, 0.0387], ["O", 0.6149, 0.0055, 0.112], ["O", 0.0166, 0.1921, 0.8888], ["Ta", 0.2403, 0.6569, 0.7474], ["Ta", 0.9132, 0.9592, 0.6521], ["O", 0.7916, 0.1853, 0.2047], ["N", 0.399, 0.2642, 0.2321], ["O", 0.6028, 0.8551, 0.7256], ["N", 0.2512, 0.9919, 0.5262], ["Ta", 0.3755, 0.0574, 0.4322], ["O", 0.6891, 0.1675, 0.5558], ["Ta", 0.8827, 0.8179, 0.0455], ["Ta", 0.15, 0.8642, 0.5659], ["Y", 0.7215, 0.3756, 0.1841], ["Ta", 0.8671, 0.4738, 0.4243], ["N", 0.924, 0.1181, 0.6066], ["O", 0.2641, 0.2657, 0.0218], ["O", 0.8166, 0.3025, 0.0178], ["O", 0.2519, 0.1582, 0.8075], ["Ta", 0.6513, 0.6362, 0.0986], ["O", 0.8479, 0.7792, 0.672], ["O", 0.5199, 0.6655, 0.5595], ["Y", 0.7507, 0.1189, 0.0246], ["Y", 0.8418, 0.8129, 0.3907], ["O", 0.4711, 0.0973, 0.7111]]}, "run_times": ["r²SCAN and HSE06 on the channel's crystal in our DFT code (4 atoms): 11 s on 16 vCPUs (Intel Xeon).", "melt, quench and vibrations of the glass with PET-MAD, 6 runs (104 atoms): 2,292 to 4,140 s each on 4 vCPUs (AMD EPYC).", "r²SCAN relaxation of the glass in our DFT code, 6 runs (104 atoms): 187 to 1,964 s each on 16 vCPUs (AMD EPYC, Intel Xeon).", "levels of the glass in our DFT code, once with HSE06 and twice with dielectric-dependent PBE0, 6 runs (104 atoms): 296 to 959 s each on 16 vCPUs (AMD EPYC, Intel Xeon).", "melt and quench of the insulator on the channel with PET-MAD, 10 runs (280 atoms): 1,404 to 2,167 s each on 16 vCPUs (AMD EPYC).", "r²SCAN relaxation of the stack in our DFT code, 10 runs (370 atoms): 346 to 1,649 s each on 16 vCPUs (AMD EPYC, Intel Xeon)."]}